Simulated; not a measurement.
{"formula": "Cu(IO3)2", "space_group": "P2_1", "property": "band gap", "method": {"name": "HSE06, without phonons or spin–orbit coupling, but for the values that name the coupling", "program": "dft", "known_error": "In our tests on nine magnetic oxides of copper, HSE06's gap was always wider than the measured one, by 1.4 eV on average."}, "notes": ["Whether the gap is direct is judged in the zone of the magnetic cell, which is twice as large as the crystal's primitive cell and folds its bands.", "Excitations within a partly filled d shell can absorb light far below this gap.", "That is with the moments along c, and is only an estimate, since a magnet's band edges may be other states in the two methods.", "The remaining notes are on the crystal's structure and ground state.", "r²SCAN can choose the wrong magnetic order, or give one to a crystal that really has none."], "structure": {"cell": {"a": 5.598, "b": 5.124, "c": 9.278, "beta": 96.77}, "sites": [["Cu", "2a", 0.2193, 0, 0.2457], ["I", "2a", 0.2573, 0.0842, 0.9018], ["I", "2a", 0.2663, 0.5948, 0.5676], ["O", "2a", 0.0212, 0.7888, 0.6203], ["O", "2a", 0.0893, 0.3176, 0.7761], ["O", "2a", 0.1407, 0.1984, 0.067], ["O", "2a", 0.3477, 0.8019, 0.4189], ["O", "2a", 0.4574, 0.7519, 0.0869], ["O", "2a", 0.4991, 0.725, 0.7052]], "relaxed_in": "r²SCAN", "starting_structure": "a calculated one from the Materials Project"}, "values": {"band_gap_eV": 3.73, "gap_type": "direct", "least_direct_gap_eV": 3.73, "band_gap_with_spin_orbit_eV": 3.7, "sizes_of_the_largest_moments_within_atomic_spheres_μB": {"Cu": 0.78}}, "ground_state": {"method": "r²SCAN", "program": "dft", "energy_above_hull_meV_per_atom": 0, "band_gap_eV": 1.46, "band_gap_with_spin_orbit_eV": 1.43, "magnetic_order": "antiferromagnetic"}, "notes_on_the_results": {"notes": ["The gap with spin–orbit coupling is HSE06's, less the 0.03 eV that the coupling takes from the gap in r²SCAN on this structure."]}, "run_times": {"this_property": ["HSE06 single point with band energies (36 atoms, 18 k-points, bands at 6 k-points, spin-polarised): 2.0 min on 32 vCPUs (AMD EPYC)."]}}